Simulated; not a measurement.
{"formula": "KBaFe2Br8", "space_group": "P1", "property": "effective masses", "method": {"name": "r²SCAN+U+rVV10 without spin–orbit coupling or phonons, as the bare bands' conductivity masses, averaged over each edge's carriers at 300 K", "program": "The DFT code and BoltzTraP2 26.3.1"}, "notes": ["A carrier's mass is the harmonic mean over directions.", "The distance to the next band is the least at one k-point, among the states within 0.1 eV of the edge.", "A density-of-states mass is that of one band with both spins which would hold as many carriers.", "The moments are held in their order, which a real crystal may have lost at 300 K. Another order, even of nearly the same energy, can halve or double a heavy mass.", "Values are capped at 50 mₑ. A heavier mass is only rough, and the interpolation's noise can make it far too light.", "These masses can depend strongly on the U, and with the same U two codes differed by a quarter in one of our tests. Real carriers in such a crystal may hop as small polarons, which are left out.", "Coordinates of k are in the reciprocal axes of the conventional cell.", "The remaining notes are on the crystal's structure and ground state.", "In our tests on five chlorides and bromides, the gap in r²SCAN with a U was up to 1.5 eV too narrow.", "r²SCAN+U+rVV10 can choose the wrong magnetic order, or give one to a crystal that really has none.", "With a U, an order of the d orbitals can distort a crystal far more than it really does."], "caution": "Some of these results are doubtful; see the notes after them.", "values": {"electron_mass_mₑ": 17, "electron_masses_by_direction_mₑ": {"at 2° from b": 6.9, "at 10° from the normal to the bc plane": 35, "at 5° from the normal to the ab plane": "over 50"}, "electron_density_of_states_mass_mₑ": 6.3, "effective_density_of_conduction_states_at_300_K_per_cm3": 3.9e+20, "conduction_bottom_at": "zone-boundary point k = (0, 0.5, −0.5)", "distance_to_the_next_conduction_band_of_its_spin_eV": 0.02, "distance_to_the_conduction_bottom_of_the_other_spin_eV": 1.72, "hole_mass_mₑ": 33, "hole_masses_by_direction_mₑ": {"at 5° from a": 15, "at 5° from the normal to the ac plane": 49, "normal to the ab plane": "over 50"}, "hole_density_of_states_mass_mₑ": 7.5, "effective_density_of_valence_states_at_300_K_per_cm3": 5.2e+20, "valence_top_at": "zone-boundary point k = (0.5, 0, −0.5)", "distance_to_the_next_valence_band_of_its_spin_eV": 0.69, "distance_to_the_valence_top_of_the_other_spin_eV": 0.57}, "structure": {"cell": {"a": 5.653, "b": 6.554, "c": 11.765, "alpha": 90.4, "beta": 93.84, "gamma": 113.94}, "sites": [["K", "1a", 0, 0, 0], ["Ba", "1a", 0.5802, 0.0898, 0.4175], ["Fe", "1a", 0.031, 0.5215, 0.1901], ["Fe", "1a", 0.1388, 0.6816, 0.674], ["Br", "1a", 0.0829, 0.001, 0.6049], ["Br", "1a", 0.1109, 0.2038, 0.2744], ["Br", "1a", 0.3794, 0.602, 0.5385], ["Br", "1a", 0.3797, 0.7874, 0.8506], ["Br", "1a", 0.4318, 0.8448, 0.1631], ["Br", "1a", 0.7447, 0.4143, 0.0185], ["Br", "1a", 0.7636, 0.357, 0.6919], ["Br", "1a", 0.8238, 0.6094, 0.3505]], "relaxed_in": "r²SCAN+U+rVV10 (U = 2.5 eV on Fe)", "starting_structure": "a calculated one from the Alexandria database"}, "ground_state": {"method": "r²SCAN+U+rVV10", "program": "dft", "energy_above_hull_meV_per_atom": 75, "magnetic_order": "ferrimagnetic"}, "notes_on_the_results": {"notes": ["Electrons, whose edge lies at the zone-boundary point k = (0, 0.5, −0.5): 6.89 mₑ at 2° from b, 34.8 at 10° from the normal to the bc plane and 160 at 5° from the normal to the ab plane, with a harmonic mean of 16.6. Their density-of-states mass, that of one band with both spins which would hold as many carriers as all their valleys do, is 6.25 mₑ. At the edge's own wavevector, the next band of its spin lies 0.12 eV higher. Among the states within 0.1 eV of the edge, that vertical distance falls to about 0.02 eV. The other spin's edge lies about 1.72 eV higher.", "Holes, whose edge lies at the zone-boundary point k = (0.5, 0, −0.5): 14.9 mₑ at 5° from a, 48.6 at 5° from the normal to the ac plane and 410 normal to the ab plane, with a harmonic mean of 33.2. Their density-of-states mass, that of one band with both spins which would hold as many carriers as all their valleys do, is 7.54 mₑ. At the edge's own wavevector, the next band of its spin lies 0.81 eV lower. Among the states within 0.1 eV of the edge, that vertical distance falls to about 0.69 eV. The other spin's edge lies about 0.57 eV lower.", "HSE06 puts the conduction bottom at zone-boundary point k = (0, 0.5, 0), so the electrons' masses may differ from these.", "The remaining notes are on the crystal's structure and ground state.", "The crystal's relaxation moved far from the starting structure.", "The crystal's relaxation began in space group P-3 with 12 atoms in the primitive cell, and didn't keep that symmetry."], "on_the_method": {"known_error": "We have no test on magnets or on bands as narrow as its electrons' and holes', whose masses depend strongly on the functional and the U, and whose real carriers often hop as small polarons."}}, "run_times": {"this_property": ["r²SCAN+U+rVV10 single point with band energies, 4 runs (12 atoms, 120 k-points, spin-polarised): from 43 s (bands at 74 k-points) to 2.5 min (bands at 320 k-points) on 16 vCPUs (Intel Xeon), summing to 6.2 min.", "BoltzTraP2, band interpolation and Boltzmann transport (12 atoms, 6 bands, 117 irreducible k-points): 5 s on 4 vCPUs (AMD EPYC).", "Together these used 1.7 vCPU-hours."]}}